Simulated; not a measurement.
{"formula": "Rb2BeSnTe4", "space_group": "Fddd", "property": "orbital make-up of the electronic states", "method": {"name": "r²SCAN+rVV10, with Löwdin's projections of the states", "program": "our DFT code", "known_error": "In our tests on 61 crystals, our DFT code and VASP agreed within 0.05 eV on a centre and 1 point on a share nine times in ten, but another choice of orbitals often changes a share by 10 to 60% of itself, and typically moves a centre by 0.1 eV, or by 0.3 for an early metal's d and 0.7 for a metal's p."}, "notes": ["Our DFT code projects the states on free atoms' orbitals, made orthogonal by Löwdin's method, and our own script averages over energy, so counts and shares are approximate.", "A shell's centre is the mean energy of the middle 80% of its filled states, over all its element's atoms, and its marks are the means around their 10% and 90% points. Its count includes its share of the bonds, so a formally empty shell has one too.", "Energies are from the valence-band top, and states are counted down to −17 eV. A shell may have gaps between its marks, so its centre is a mean and needn't be a level. Weight in a distant band can pull a mark far out, and the centre too.", "The shares of the highest filled and the lowest empty state are means over any states that are degenerate with them. Those within 0.3 eV can differ, since a flatter band nearby can outweigh that state.", "The rest of the states lies in shells that aren't named, such as most elements' outer s, or in no orbital, as between the atoms. Most metals' empty p shells aren't projected on, so their neighbours' counts and shares take in part of that weight.", "These states are calculated without spin–orbit coupling, which would split Rb 4p, Sn 5p and Te 5p.", "The remaining notes are on the crystal's structure and ground state.", "The gap in r²SCAN+rVV10 is typically 20 to 30% too narrow, by our tests.", "With spin–orbit coupling a gap in r²SCAN+rVV10 is usually too narrow, so it needn't be nearer the real one than the gap without."], "values": {"filled_shells": {"Rb 4p": {"electrons_per_atom": 6.0, "centre_eV": -11.42, "lower_mark_eV": -11.6, "upper_mark_eV": -11.2}, "Sn 5s": {"electrons_per_atom": 1.3, "centre_eV": -7.8, "lower_mark_eV": -11.8, "upper_mark_eV": -5.5}, "Sn 5p": {"electrons_per_atom": 2.3, "centre_eV": null, "lower_mark_eV": null, "upper_mark_eV": -1.5}, "Te 5s": {"electrons_per_atom": 1.7, "centre_eV": -10.32, "lower_mark_eV": -11.6, "upper_mark_eV": -6.1}, "Te 5p": {"electrons_per_atom": 4.5, "centre_eV": -1.76, "lower_mark_eV": -4.1, "upper_mark_eV": -0.4}}, "shares_within_0.3_eV_of_the_valence_band_top_percent": {"Te 5p": 94, "Sn 5p": 1, "Te 5s": 1, "the rest": 3}, "shares_within_0.3_eV_of_the_conduction_band_bottom_percent": {"Te 5p": 53, "Sn 5s": 31, "Te 5s": 2, "Sn 5p": 1, "the rest": 14}, "shares_of_the_highest_filled_state_percent": {"Te 5p": 96, "Te 5s": 1, "the rest": 3}, "shares_of_the_lowest_empty_state_percent": {"Te 5p": 56, "Sn 5s": 33, "Te 5s": 1, "the rest": 10}}, "structure": {"origin_choice": 2, "cell": {"a": 6.578, "b": 14.525, "c": 25.321}, "sites": [["Rb", "16g", 0.125, 0.125, 0.4409], ["Be", "8a", 0.125, 0.125, 0.125], ["Sn", "8b", 0.125, 0.125, 0.625], ["Te", "32h", 0.1036, 0.2783, 0.3156]], "relaxed_in": "r²SCAN+rVV10", "starting_structure": "a calculated one from the Alexandria database"}, "ground_state": {"method": "r²SCAN+rVV10", "program": "our DFT code", "energy_above_hull_meV_per_atom": 69, "magnetic_order": "none"}, "notes_on_the_results": {"notes": ["Part of Sn 5p lies far down, among the s bands, which pull its lower mark down to −10.6 eV, and can pull its centre too, which comes out at −4.31 eV, so neither is given as a value.", "The highest energy at which Rb 4p holds most of the states is −11.12 eV, and the next band begins 0.25 eV above that."]}, "run_times": {"this_property": ["Our DFT code, r²SCAN+rVV10 single point with density of states (16 atoms, 5×5×5 k-mesh, 10×10×10 k-mesh for the density of states): 89 s on 16 vCPUs (Intel Xeon)."]}}